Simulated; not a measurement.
{"formula": "La3Y4Te8", "space_group": "C2/m", "property": "plasma frequency and Fermi velocity", "method": {"name": "r²SCAN+rVV10", "program": "The DFT code and BoltzTraP2 26.3.1", "known_error": "In our tests on 28 metals, its plasma frequencies missed the measured ones by 13% in the median and were mostly too high, most of all in the magnets Fe and FeSn, at 1.7 and 2.6 times the measured."}, "notes": ["The sums over the Fermi surface are at 300 K, without spin–orbit coupling. The plasma frequency is Drude's, unscreened. All electrons are taken to have one mean free path λ, which isn't calculated. Correlations that make electrons heavier are left out."], "caution": "Some of these results are doubtful; see the notes after them.", "values": {"plasma_frequency_eV": 3.52, "rms_fermi_velocity_1e5_m_per_s": 5.78, "resistivity_times_mean_free_path_1e-16_ohm_m2": 24.5, "lowest_plasma_frequency_eV": 3.46, "highest_plasma_frequency_eV": 3.59, "resistivity_times_mean_free_path_along_best_axis_1e-16_ohm_m2": 23.6, "resistivity_times_mean_free_path_along_worst_axis_1e-16_ohm_m2": 25.1}, "structure": {"cell": {"a": 12.545, "b": 12.557, "c": 8.833, "beta": 134.66}, "sites": [["La", "2a", 0, 0, 0], ["La", "4e", 0.25, 0.25, 0], ["Y", "2b", 0, 0.5, 0], ["Y", "2d", 0, 0.5, 0.5], ["Y", "4f", 0.25, 0.25, 0.5], ["Te", "4g", 0, 0.2555, 0], ["Te", "4h", 0, 0.2497, 0.5], ["Te", "4i", 0.2544, 0, 0.5106], ["Te", "4i", 0.2563, 0, 0.0014]], "relaxed_in": "r²SCAN+rVV10", "starting_structure": "a calculated one from the Alexandria database"}, "ground_state": {"method": "r²SCAN+rVV10", "program": "dft", "energy_above_hull_meV_per_atom": 28, "magnetic_order": "none"}, "notes_on_the_results": {"notes": ["The plasma frequency is 3.59 eV at 10° from c, 3.50 along b and 3.46 at 10° from the normal to the bc plane, with a root mean square of 3.52. On their own k-mesh, these sums have 0.47 states per eV and atom at the Fermi level.", "The resistivity times λ is 23.6 × 10⁻¹⁶ Ω m² at 9° from c, 24.7 along b and 25.1 at 9° from the normal to the bc plane, with a harmonic mean of 24.5.", "A check of the slopes at some points suggests that the interpolation makes the plasma frequency about 5% too low."]}, "run_times": {"this_property": ["r²SCAN+rVV10 single point with band energies, 30 runs (15 atoms, 5×5×5 k-mesh): from 26 s (bands at 130 k-points) to 4.7 min (bands at 1,237 k-points) on 16 vCPUs, summing to 49 min.", "BoltzTraP2, band interpolation and Boltzmann transport, 5 runs (15 atoms, 7 bands): from 5 s (46 irreducible k-points) to 41 s (2,431 irreducible k-points) on 4 vCPUs (AMD EPYC), summing to 67 s.", "BoltzTraP2, band interpolation and Boltzmann transport, 2 runs (15 atoms, 7 bands): 4.3 min (6,992 irreducible k-points) and 11 min (14,840 irreducible k-points) on 32 vCPUs (AMD EPYC).", "Together these used 21 vCPU-hours."]}}